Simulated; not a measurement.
{"formula": "AgIn2AsSe2", "space_group": "I-4m2", "property": "effective masses", "method": {"name": "HSE06 with spin–orbit coupling and without phonons, as the bare bands' conductivity masses, averaged over each edge's carriers at 300 K", "program": "dft"}, "notes": ["The remaining notes are on the crystal's structure and ground state.", "r²SCAN+rVV10 puts Cu's and Ag's filled d levels too high, so such a compound's gap is typically 0.6 to 1.1 eV too narrow, and can close."], "caution": "Some of these results are doubtful; see the notes after them.", "structure": {"cell": {"a": 4.247, "c": 18.492}, "sites": [["Ag", "2a", 0, 0, 0], ["In", "4e", 0, 0, 0.3327], ["As", "2c", 0, 0.5, 0.25], ["Se", "4f", 0, 0.5, 0.5841]], "relaxed_in": "r²SCAN+rVV10", "starting_structure": "a calculated one, made by putting other elements into a structure from the Materials Project or the Crystallography Open Database and relaxing it with the learned potential PET-OMat"}, "values": {"electron_mass_mₑ": 0.068, "electron_mass_in_the_lightest_direction_mₑ": 0.064, "electron_mass_in_the_heaviest_direction_mₑ": 0.078, "electron_density_of_states_mass_mₑ": 0.062, "effective_density_of_conduction_states_at_300_K_per_cm3": 3.9e+17, "hole_mass_mₑ": 0.6, "hole_mass_in_the_lightest_direction_mₑ": 0.53, "hole_mass_in_the_heaviest_direction_mₑ": 0.82, "hole_density_of_states_mass_mₑ": 0.44, "effective_density_of_valence_states_at_300_K_per_cm3": 7.4e+18}, "ground_state": {"method": "r²SCAN+rVV10", "program": "dft", "energy_above_hull_meV_per_atom": 15, "magnetic_order": "none"}, "notes_on_the_results": {"notes": ["Electrons at 300 K, from the DFT code's levels in HSE06, with spin–orbit coupling. The sums are on a k-mesh of 207,936 points, which is filled where there are carriers. HSE06's levels were found at 48 distinct points, and give a gap of 0.46 eV. The electrons lie in one valley at Γ.", "Over all their valleys, the conductivity mass is 0.064 mₑ in the ab plane and 0.078 along c, with a harmonic mean of 0.068. The density-of-states mass is 0.062 mₑ, and so the complexity factor is 0.9, which is that mass over the conductivity mass's harmonic mean in all three directions, both unrounded, to the power 3/2. Among the calculated states within 0.1 eV of the edge, the next band lies at least 2.01 eV higher at the same wavevector.", "By our limits, HSE06 was made self-consistent on a thinned k-mesh here. In our tests such a mesh left light masses up to 7% off where the direct gap was under 0.8 eV.", "The least direct gap is only 0.46 eV. Light masses often go nearly as that gap, and then share HSE06's error in it. Their mean at 300 K can be well above the mass at the edge itself.", "Holes at 300 K, from the DFT code's levels in HSE06, with spin–orbit coupling. The sums are on a k-mesh of 55,296 points, which is filled where there are carriers. HSE06's levels were found at 291 distinct points, and give a gap of 0.46 eV. The holes lie in one valley at Γ.", "Over all their valleys, the conductivity mass is 0.53 mₑ in the ab plane and 0.82 along c, with a harmonic mean of 0.60. The density-of-states mass is 0.44 mₑ, and so the complexity factor is 0.6, which is that mass over the conductivity mass's harmonic mean in all three directions, both unrounded, to the power 3/2. Among the calculated states within 0.1 eV of the edge, the next band lies at least 0.09 eV lower at the same wavevector.", "These values aren't quite converged: between two k-meshes the masses differ by up to 7%, and the complexity factors by up to 9%."], "on_the_method": {"known_error": "We have no test on so narrow a gap, and in our tests on 15 crystals without moments and with gaps over 1 eV, HSE06's electron masses were typically 10% from the measured ones, while holes' are less sure."}}, "run_times": {"this_property": ["HSE06 single point (6 atoms, 147 k-points): 28 s on 16 vCPUs (Intel Xeon).", "HSE06 single point (6 atoms, 147 k-points): 39 s on 16 vCPUs (AMD EPYC).", "HSE06 single point with band energies (6 atoms, 147 k-points, bands at 3 k-points): 44 s on 16 vCPUs (AMD EPYC).", "r²SCAN single point with band energies, 2 runs (6 atoms, 75 k-points, bands at 31 k-points): 6 s each on 4 vCPUs (AMD EPYC).", "r²SCAN+SOC single point with band energies, 2 runs (6 atoms, 75 k-points, bands at 31 k-points): 17 to 19 s each on 16 vCPUs (AMD EPYC).", "HSE06+SOC single point with band energies, 34 runs (6 atoms, 75 k-points): from 2.4 min (bands at 6 k-points) to 7.8 min (bands at 16 k-points) on 16 vCPUs, summing to 2.5 h.", "Together these used 41 vCPU-hours."]}}